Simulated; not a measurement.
{"formula": "Al2Ti7O15", "space_group": "P-1", "property": "a calculation that gave no result", "of": {"calculation": "magnetocrystalline anisotropy", "settings": {"functional": "r2SCAN", "self-consistent": false}}, "method": {"name": "magnetocrystalline anisotropy, for the crystal as relaxed in r²SCAN+U (U = 1.4 eV on Ti)", "program": "dft"}, "notes": ["The remaining notes are on the crystal's structure and ground state.", "r²SCAN+U can choose the wrong magnetic order, or give one to a crystal that really has none.", "A U can give moments to a compound with one d electron that really has none, as it does the metal SrVO₃, and VO₂, whose ions really pair.", "With a U, an order of the d orbitals can distort a crystal far more than it really does."], "caution": "The crystal's structure or ground state is in some doubt; see the notes after the results.", "structure": {"cell": {"a": 6.041, "b": 9.134, "c": 9.884, "alpha": 78.93, "beta": 72.22, "gamma": 80.49}, "sites": [["Al", "2i", 0.2163, 0.6856, 0.722], ["Al", "2i", 0.2819, 0.315, 0.2763], ["Ti", "1a", 0, 0, 0], ["Ti", "1d", 0.5, 0, 0], ["Ti", "2i", 0.0799, 0.9806, 0.3512], ["Ti", "2i", 0.1005, 0.3766, 0.6127], ["Ti", "2i", 0.1828, 0.355, 0.9495], ["Ti", "2i", 0.314, 0.6439, 0.046], ["Ti", "2i", 0.4025, 0.6233, 0.3852], ["Ti", "2i", 0.4214, 0.0186, 0.649], ["O", "2i", 0.011, 0.3744, 0.8152], ["O", "2i", 0.0437, 0.2144, 0.3061], ["O", "2i", 0.1034, 0.0143, 0.7876], ["O", "2i", 0.1132, 0.765, 0.3909], ["O", "2i", 0.1358, 0.6014, 0.9078], ["O", "2i", 0.1887, 0.4522, 0.3963], ["O", "2i", 0.2061, 0.1511, 0.992], ["O", "2i", 0.2502, 0.9995, 0.5002], ["O", "2i", 0.2694, 0.8526, 0.011], ["O", "2i", 0.312, 0.5497, 0.6008], ["O", "2i", 0.3453, 0.4005, 0.091], ["O", "2i", 0.3881, 0.2337, 0.6068], ["O", "2i", 0.3969, 0.9861, 0.214], ["O", "2i", 0.4556, 0.7832, 0.6978], ["O", "2i", 0.4846, 0.3745, 0.8184]], "relaxed_in": "r²SCAN+U (U = 1.4 eV on Ti)", "starting_structure": "a measured one from the Crystallography Open Database"}, "ground_state": {"method": "r²SCAN+U", "program": "dft", "energy_above_hull_meV_per_atom": 3, "magnetic_order": "ferrimagnetic", "kind_of_order_is_decided_in_this_method": false}, "notes_on_the_results": {"notes": ["The anisotropy is not settled, since the spins' response to spin–orbit coupling could not be solved.", "The remaining notes are on the crystal's structure and ground state.", "The crystal's relaxation began in space group C2/m with 24 atoms in the primitive cell, and didn't keep that symmetry.", "The magnetic order is undecided, since the lowest states are too close to rank with confidence.", "Against the structure on which the magnetic orders were first compared, the lowest one's relaxation strains the crystal by up to 1.1% and shifts atoms by up to 0.09 Å.", "The crystal comes out as a metal with its U, which suits insulators: a U favours moments, and an order of charges or orbitals that would open a gap can be missed."]}, "run_times": {"this_calculation": ["r²SCAN single point with force-theorem magnetic anisotropy, stopped by an error (48 atoms, 84 k-points, spin-polarised): 8.5 min on 16 vCPUs (AMD EPYC)."]}}